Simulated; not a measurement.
{"formula": "Sc0.75Mo0.25N", "space_group": "Fm-3m", "property": "random alloy", "of": {"alloy": "Sc1-xMoxN", "x": 0.25}, "method": {"name": "r²SCAN on a special quasirandom cell of 64 atoms, at 0 K and without the entropy of mixing", "program": "The DFT code, and icet 4.0 for the arrangement", "known_error": "We have no test on such alloys, and in our tests on eight alloys of two metals, the mixing energy missed the measured or fitted one by 17 meV per atom on average, and by 48 in Cu–Au."}, "notes": ["The cell's spins were started in the antiferromagnetic order that was found for MoN. No other start was tried, so a lower state may exist, and a real alloy's spins may be disordered. The mixing energy is taken from each end member's own lowest state, which for ScN has no moments.", "In our tests on metals, r²SCAN made strong magnets' moments 14% too large on average, and gave moments to many that have no magnetic order, which can also shift a mixing energy.", "Without a U, r²SCAN's gap in a compound with moments on an open d shell can be several times too narrow, or missing.", "The distances are means over each shared site's 6 nearest atoms.", "The formation energy is relative to hcp Sc (ferromagnetic in r²SCAN, unlike the real metal; the moments lower that metal by about 40 meV per Sc atom), bcc Mo and N₂ molecules."], "caution": "Some of these results are doubtful; see the notes after them.", "structure": {"cell": {"a": 4.438}, "sites": [[{"Sc": 0.75, "Mo": 0.25}, "4a", 0, 0, 0], ["N", "4b", 0.5, 0.5, 0.5]], "relaxed_in": "r²SCAN", "starting_structure": "one between the relaxed ScN and MoN, both begun in the structure of ScN, which is a measured one from the Crystallography Open Database"}, "values": {"mixing_energy_meV_per_atom": -99.0, "interaction_parameter_eV_per_shared_site": -1.056, "formation_energy_eV_per_atom": -1.763, "net_spin_moment_μB_per_atom": 0.0, "mean_sizes_of_spin_moments_in_atomic_spheres_μB": {"Mo": 0.51}, "density_g_per_cm3": 5.45, "volume_Å3_per_atom": 10.92, "volume_above_vegards_law_percent": -1.7, "mean_nearest_neighbour_distances_Å": {"Sc–N": 2.22, "Mo–N": 2.22}}, "ground_state": {"method": "r²SCAN", "program": "dft", "energy_above_hull_meV_per_atom": 15}, "notes_on_the_results": {"notes": ["The cell has no gap in r²SCAN, so HSE06 wasn't run.", "By a learned potential, MoN would distort in this structure and gain 237 meV per atom. Its energy and volume leave that out, while the alloy's cell was free to distort, so the mixing energy may be too low, and the departure from Vegard's law may be the distortion's.", "Among measured and predicted phases the hull is of Sc3MoN4 (P2/c), and lies 114 meV per atom below the end members in this structure, from which the mixing energy is taken.", "The mixing energy takes the end members on the cell's own k-points, and would be −99.1 meV per atom with them on their usual meshes. In our tests on small cells of metals, the k-points left errors of up to 4 meV per atom in the mixing energy.", "Of its spins, 1 of the 6 on Mo ended reversed.", "The structure is the supercell's average, in ScN's symmetry, and the atoms lie up to 0.26 Å from its sites. A learned potential took the relaxation's first steps, and DFT finished it.", "The crystal lies 15 meV per atom above another structure of this formula, one from Alexandria in space group P2/c. That structure has a formation energy of −1.778 eV per atom and 10.9 Å³ per atom, and is listed with 16 atoms in its primitive cell. On its own mesh of k-points, that structure's gap is 0.6 eV in r²SCAN (a full calculation may find another magnetic order, and a gap that differs by about 1 eV)."]}, "run_times": {"this_property": ["r²SCAN single point, 5 runs (2 atoms): from 2 s (7×7×7 k-mesh, spin-polarised) to 2 s (8×8×8 k-mesh, light settings) on 4 vCPUs (AMD EPYC), summing to 10 s.", "r²SCAN relaxation (2 atoms, 9×9×9 k-mesh, 4 steps): 2 s on 4 vCPUs (AMD EPYC).", "r²SCAN single point with band energies, 2 runs (2 atoms, 10×10×10 k-mesh): 2 s (bands at 12 k-points) and 3 s (bands at 177 k-points) on 4 vCPUs (AMD EPYC).", "The learned potential PET-MAD, first guess at the structure, which DFT may not use (2 atoms): 14 s on 4 vCPUs (AMD EPYC).", "r²SCAN single point, 9 runs: from 2 s (2 atoms, 432 k-points, spin-polarised) to 39 s (2 atoms, 4,800 k-points) on 4 vCPUs (Intel Xeon), summing to 71 s.", "r²SCAN single point, 2 runs (spin-polarised): 31 s (4 atoms, 2,400 k-points) and 3.9 min (64 atoms, 150 k-points) on 16 vCPUs.", "r²SCAN relaxation, 8 runs: from 6 s (2 atoms, 16×16×16 k-mesh, spin-polarised, 4 steps) to 13 s (2 atoms, 22×22×22 k-mesh, spin-polarised, 4 steps) on 4 vCPUs (Intel Xeon), summing to 68 s.", "r²SCAN relaxation, 2 runs (spin-polarised, 6 steps): 12 s (4 atoms, 4,950 k-points) and 11 min (64 atoms, 72 k-points) on 16 vCPUs (Intel Xeon).", "r²SCAN single point with band energies (4 atoms, 4,950 k-points, bands at 442 k-points, spin-polarised): 7 s on 16 vCPUs (Intel Xeon).", "The learned potential PET-OMat, relaxations of the shaken end members, with the choice of their supercell (64 atoms): 34 s on 4 vCPUs (Intel Xeon).", "icet and the learned potential PET-OMat, search for a special quasirandom structure, and its relaxation to start DFT from (64 atoms): 19 s on 4 vCPUs (Intel Xeon).", "r²SCAN relaxation, unconverged (64 atoms, 72 k-points, spin-polarised, 6 steps): 12 min on 16 vCPUs (Intel Xeon).", "Together these used 7.8 vCPU-hours.", "Its runs, timed or not, include those on its pure end members."]}}